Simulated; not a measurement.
{"reaction": "GaH2(OEt) → GaH(OEt) + H", "what": "Loss of H from ethoxodihydridogallium as a radical, in the gas", "ligands": {"OEt": "ethoxo"}, "about": "Each species is calculated as one uncharged molecule in vacuum, in its lowest form found, whatever its form in a real solid, liquid or vapour. Molecules are chosen to fill series, and some have never been made.", "series": ["Loss of H from MH2(OEt) as a radical, in the gas", "Loss of X from Ga(OEt)X2 as a radical, in the gas", "Loss of H from GaH2Z as a radical, in the gas"], "method": {"program": "The DFT code, in Gaussian basis sets, with all electrons and scalar relativity (X2C).", "structures": "Shapes, conformers and spins were searched with the learned potential OrbMol-v2. The lowest few of each spin were then relaxed in PBE0-D3(BJ), which also gave the harmonic vibrations. That used x2c-TZVPPall on C and H, and the energies' basis on other atoms.", "energies": "Single points on those structures, each with a search for lower electronic states, in x2c-TZVPPall (quadruple zeta from K on) with added diffuse functions, and with no counterpoise correction. Open shells are unrestricted, and so is a singlet where that lowers it. Each species has the spin that is lowest in ωB97M-V, which is the main method. ωB97M(2) is a double hybrid.", "CCSD(T)": "On restricted Hartree–Fock orbitals, in x2c-TZVPPall, plus MP2's change on going to x2c-QZVPPall with added diffuse functions. Hf to Hg instead have cc-pwCVTZ-PP and cc-pwCVQZ-PP, with core potentials. The valence is correlated, with any shells just under it, and the rest is frozen. It isn't extrapolated to a complete basis.", "thermal_terms": "An ideal gas at 1 bar, of rigid rotors with PBE0-D3(BJ)'s unscaled harmonic vibrations. The entropy of modes under about 100 cm⁻¹ is damped by Grimme's formula. Only one conformer counts, so entropies and free energies of floppy molecules are rough. All the methods share these terms, and the spin–orbit shift.", "charges_and_bond_orders": "Intrinsic charges and spin populations come from the DFT code's own form of intrinsic atomic orbitals, and bond orders are Wiberg–Mayer indices in similar orbitals.", "spin_orbit_coupling": "Only degenerate radicals' first-order lowering is counted, from their PBE0 orbitals, or for a free atom from the DFT code's built-in PBE atom."}, "check_against_measurements": "This reaction counts as unchecked, as the check had too few cases like it. On 36 measured main-group bond enthalpies (nearly all to H, halogens or alkyls, and none of them to Ga or In), ωB97M-V is off by a mean of 10 kJ/mol (3.1%), and passes the marks that were set beforehand.", "check_of_the_search": "Of 139 random reactions that were searched again, with 2.5 times the effort and other random starts, 0 of 263 species and 2 of 32 saddles came out over 4 kJ/mol lower. The largest fall in a barrier was 41 kJ/mol (13%). The reaction enthalpies moved by a mean of 0.1 kJ/mol (0.04%). That leaves out 1 whose repeat hadn't ended.", "products_less_reactants": {"enthalpy_at_298_K_kJ_per_mol": {"ωB97M-V": 332.4, "PBE0-D3(BJ)": 318.1, "r²SCAN-D4": 320.3, "ωB97M(2)": 334.0, "CCSD(T)": 338.1}, "agreement": "The 5 values agree on its sign. They span 20 kJ/mol, or 6% of ωB97M-V's.", "its_parts_kJ_per_mol": {"ωB97M-V electronic energy": 348.7, "spin–orbit shift": 0.0, "PBE0-D3(BJ) zero-point energy": -21.9, "heating to 298 K": 5.7}, "PBE0-D3(BJ)_entropy_at_298_K_J_per_mol_K": 119, "ωB97M-V_Gibbs_energy_at_1_bar_kJ_per_mol": {"298 K": 297, "500 K": 272, "700 K": 247}, "D3(BJ)_dispersion's_part_of_PBE0's_value_kJ_per_mol": 0.9}, "the_broken_bond_in_PBE0-D3(BJ)": {"ligand": "H", "distances_Å": {"Ga–H": 1.55}, "bond_order": 0.91, "relaxed_force_constant_N_per_m": 230, "ligand's_intrinsic_charge_e": -0.17, "ligand's_Bader_charge_e": -0.38, "electronic_energy_to_part_the_unrelaxed_fragments_kJ_per_mol": 336, "their_relaxation_afterwards_kJ_per_mol": {"the rest": -2, "the ligand": 0}}, "ceilings_on_the_rate": {"method": "A rough ceiling, as no path was searched: the equilibrium constant, times the rate at which the two products would rejoin if every collision of hard spheres 5 Å across did so, and at most kT/h. A barrier to rejoining, a change of spin or the need to line up makes the real rate lower, perhaps by powers of ten. It's the forward rate alone, in the high-pressure limit, so a small molecule at a reactor's pressure can be far slower, and a surface far faster. The rates aren't checked against measurements, and an error of 10 kJ/mol changes one 8-fold at 300 °C. The methods share their entropies, whose error can be tenfold too, and isn't in the spread.", "200 °C": {"log10_of_the_rate_per_s": {"ωB97M-V": -19.8, "PBE0-D3(BJ)": -18.3, "r²SCAN-D4": -18.5, "ωB97M(2)": -20.0, "CCSD(T)": -20.5}, "spread_across_methods_in_powers_of_ten": 2.2, "in_ωB97M-V": {"set_by": "the products' parting", "ΔH_kJ_per_mol": 334, "log10_of_the_prefactor_of_exp(−ΔH/RT)_per_s": 17.1}}, "300 °C": {"log10_of_the_rate_per_s": {"ωB97M-V": -13.4, "PBE0-D3(BJ)": -12.1, "r²SCAN-D4": -12.3, "ωB97M(2)": -13.6, "CCSD(T)": -14.0}, "spread_across_methods_in_powers_of_ten": 1.8, "in_ωB97M-V": {"set_by": "the products' parting", "ΔH_kJ_per_mol": 335, "log10_of_the_prefactor_of_exp(−ΔH/RT)_per_s": 17.1}}, "400 °C": {"log10_of_the_rate_per_s": {"ωB97M-V": -8.9, "PBE0-D3(BJ)": -7.8, "r²SCAN-D4": -8.0, "ωB97M(2)": -9.1, "CCSD(T)": -9.4}, "spread_across_methods_in_powers_of_ten": 1.5, "in_ωB97M-V": {"set_by": "the products' parting", "ΔH_kJ_per_mol": 336, "log10_of_the_prefactor_of_exp(−ΔH/RT)_per_s": 17.1}}}, "species": [{"species": "GaH2(OEt)", "name": "ethoxodihydridogallium", "formula": "C2H7GaO", "spin": "singlet", "starts_relaxed": {"by the learned potential": 32, "by DFT, until clearly higher": 2}, "in_PBE0-D3(BJ)": {"bonds_to_the_centre": [{"ligand": "H", "count": 1, "distances_Å": {"Ga–H": 1.55}, "bond_order": 0.91, "relaxed_force_constant_N_per_m": 230, "ligand's_intrinsic_charge_e": -0.17}, {"ligand": "H", "count": 1, "distances_Å": {"Ga–H": 1.539}, "bond_order": 0.94, "relaxed_force_constant_N_per_m": 242, "ligand's_intrinsic_charge_e": -0.15}, {"ligand": "OEt", "count": 1, "distances_Å": {"Ga–O": 1.776}, "bond_order": 0.9, "relaxed_force_constant_N_per_m": 369, "ligand's_intrinsic_charge_e": -0.42}], "angles_degrees": {"H–Ga–H": [130], "H–Ga–O": [114, 116]}, "centre's_charge_e": {"intrinsic": 0.74, "Bader": 1.38}, "dipole_moment_D": 1.1, "highest_filled_level_eV": -7.87, "orbital_gap_eV": 6.62, "zero_point_energy_kJ_per_mol": 219.6, "entropy_at_298_K_J_per_mol_K": 337, "strongest_harmonic_infrared_bands_[cm⁻¹,km/mol]": [[620, 94], [723, 120], [1145, 154], [1994, 117], [2042, 142]], "atoms_Å": "Ga 0.000 0.000 0.000; H -1.206 -0.663 0.714; H 0.627 -0.285 -1.376; C 1.240 0.981 3.239; C 0.402 1.685 2.194; O 0.790 1.318 0.891; H 0.974 1.319 4.243; H 2.300 1.180 3.075; H 1.085 -0.100 3.193; H -0.661 1.471 2.370; H 0.527 2.769 2.284"}}, {"species": "GaH(OEt)", "name": "ethoxohydridogallium", "formula": "C2H6GaO", "spin": "doublet", "⟨S²⟩_in_ωB97M-V": 0.754, "starts_relaxed": {"by the learned potential": 32, "by DFT, until clearly higher": 1}, "in_PBE0-D3(BJ)": {"bonds_to_the_centre": [{"ligand": "H", "count": 1, "distances_Å": {"Ga–H": 1.588}, "bond_order": 0.93, "relaxed_force_constant_N_per_m": 181, "ligand's_intrinsic_charge_e": -0.13}, {"ligand": "OEt", "count": 1, "distances_Å": {"Ga–O": 1.786}, "bond_order": 0.96, "relaxed_force_constant_N_per_m": 330, "ligand's_intrinsic_charge_e": -0.41}], "angles_degrees": {"H–Ga–O": [113]}, "centre's_charge_e": {"intrinsic": 0.53, "Bader": 0.96}, "centre's_intrinsic_spin_population": 0.73, "dipole_moment_D": 1.14, "highest_filled_level_eV": -5.84, "orbital_gap_eV": 3.16, "zero_point_energy_kJ_per_mol": 197.7, "entropy_at_298_K_J_per_mol_K": 341, "strongest_harmonic_infrared_bands_[cm⁻¹,km/mol]": [[593, 78], [1145, 187], [1760, 194], [2999, 71], [3043, 41]], "atoms_Å": "Ga 0.000 0.000 0.000; H -1.153 0.332 -1.041; C 1.129 1.674 3.095; C 1.724 1.522 1.713; O 0.724 1.462 0.725; H 1.916 1.782 3.845; H 0.486 2.555 3.138; H 0.528 0.799 3.356; H 2.369 0.634 1.682; H 2.361 2.384 1.485"}}, {"species": "H", "name": "hydrogen atom", "formula": "H", "smiles": "[H]", "spin": "doublet", "⟨S²⟩_in_ωB97M-V": 0.75}], "run_times": ["search over shapes, conformers and spins, with the learned potential OrbMol-v2, 2 runs (10 to 11 atoms): 49 to 56 s each on 4 vCPUs (AMD EPYC, Intel Xeon).", "PBE0-D3(BJ) relaxations and vibrations, in the DFT code, 3 runs (1 to 11 atoms): 4 to 133 s each on 4 vCPUs (AMD EPYC, Intel Xeon).", "single points in four functionals, with PBE0's charges and bond orders, in the DFT code, 3 runs (1 to 11 atoms): 7 to 74 s each on 4 vCPUs (AMD EPYC, Intel Xeon).", "CCSD(T) in a triple-zeta basis, and MP2 in a quadruple-zeta one, in the DFT code (11 atoms): 30 s on 16 vCPUs (AMD EPYC).", "CCSD(T) in a triple-zeta basis, and MP2 in a quadruple-zeta one, in the DFT code (10 atoms): 154 s on 8 vCPUs (AMD EPYC).", "CCSD(T) in a triple-zeta basis, and MP2 in a quadruple-zeta one, in the DFT code (1 atoms): 2 s on 4 vCPUs (AMD EPYC).", "PBE0-D3(BJ) single points of the two unrelaxed fragments, in the DFT code (10 atoms): 5 s on 4 vCPUs (AMD EPYC)."]}